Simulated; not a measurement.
{"formula": "MgFeTiO4", "space_group": "P4_1", "property": "magnetic ordering temperature, exchange couplings and magnons", "method": {"name": "r²SCAN+U (U = 2.5 eV on Fe and 1.4 eV on Ti) fit to collinear orders' energies, with a classical Monte Carlo", "program": "The DFT code and UppASD 6.0.2", "known_error": "On oxides and fluorides with a U it was mostly too low, and came within a quarter of the measured ordering temperature for 7 of 9 in our first test but only 1 of 11 in a second, where it gave 0.1 to 2 times the measured one, and it was far too high for a ferromagnetic iodide."}, "notes": ["These values belong to the calculated collinear order, which may well not be the real one, and another order would have others.", "The couplings are from the energies of collinear orders, with the relaxed crystal held. 13 runs were made, in cells of up to 56 atoms. The k-meshes have 16 to 36 points.", "The Curie–Weiss temperature is much rougher than an ordering temperature, and can have the wrong sign where couplings compete.", "A coupling's neighbours are the number of such pairs that an atom of its first site has, on average.", "With the same couplings, quantum spins S would have mean-field and Curie–Weiss temperatures (S + 1)/S times as large as these classical ones.", "With a U the couplings and magnons may still be too strong. Classical spins order too low, which can hide that in the temperature.", "The remaining notes are on the crystal's structure and ground state.", "In our tests on oxides, the gap in r²SCAN with a U missed measured ones by 0.5 eV on average, and was about as often too wide as too narrow.", "r²SCAN+U can choose the wrong magnetic order, or give one to a crystal that really has none.", "With a U, an order of the d orbitals can distort a crystal far more than it really does."], "caution": "Some of these results are doubtful; see the notes after them.", "structure": {"cell": {"a": 5.973, "c": 8.502}, "sites": [["Mg", "4a", 0.0002, 0.2517, 0], ["Fe", "4a", 0.2534, 0.5004, 0.7482], ["Ti", "4a", 0.2429, 0.7524, 0.1243], ["O", "4a", 0.0004, 0.2419, 0.2458], ["O", "4a", 0.009, 0.2505, 0.7529], ["O", "4a", 0.2404, 0.4952, 0.4958], ["O", "4a", 0.2507, 0.4955, 0.0035]], "relaxed_in": "r²SCAN+U (U = 2.5 eV on Fe and 1.4 eV on Ti)", "starting_structure": "a calculated one from the Open Quantum Materials Database"}, "values": {"curie_temperature_K": null, "mean_field_temperature_K": 42, "curie_weiss_temperature_K": 42, "model_keeps_the_order": null, "magnon_bandwidth_meV": null, "mean_spins_with_what_they_induce_μB": {"Fe": 4.0}, "chief_couplings": [{"pair": "Fe–Fe", "distance_Å": 2.98, "neighbours": 2, "J_meV": 5.01}, {"pair": "Fe–Fe", "distance_Å": 5.17, "neighbours": 2, "J_meV": 0.33}, {"pair": "Fe–Fe", "distance_Å": 5.19, "neighbours": 2, "J_meV": 0.18}, {"pair": "Fe–Fe", "distance_Å": 5.22, "neighbours": 2, "J_meV": 0.17}, {"pair": "Fe–Fe", "distance_Å": 5.97, "neighbours": 2, "J_meV": -0.47}, {"pair": "Fe–Fe", "distance_Å": 5.97, "neighbours": 2, "J_meV": 0.15}]}, "ground_state": {"method": "r²SCAN+U", "program": "dft", "energy_above_hull_meV_per_atom": 14, "magnetic_order": "ferromagnetic", "kind_of_order_is_decided_in_this_method": false}, "notes_on_the_results": {"notes": ["They are fitted to E = −Σ J e·e over pairs of unit vectors, so a positive J favours parallel spins. There are 7 couplings, out to 6.0 Å, which take in those of longer bonds. Of the couplings, 1 is too small to tell from none, and taken as none. The fit misses the energies by 0.03 meV per spin, where those energies span 10 meV per spin.", "All of one atom's couplings add up to: Fe +10.8 meV.", "Cooled in UppASD, the model ends in a spiral or canted state, 0.03 meV per spin below this order. That gain is 0.5% of the cooled state's energy. In that state the Fe–Fe pairs at 5.19 Å that are parallel in this order have a mean cosine of 0.00, and the Fe–Fe pairs at 5.97 Å that are parallel in this order have a mean cosine of 0.00. The gain is under twice what the fit misses its own energies by, so it doesn't show which state is really lower.", "In a classical Monte Carlo (UppASD) the cooled state orders at 5.0 K, against 42 K in mean field. Since that state isn't the collinear order that was calculated, only the mean-field figure, which is nearly the same for both, is given as a value.", "The remaining notes are on the crystal's structure and ground state.", "The crystal's structure is within 0.1 Å of space group P4_122.", "The crystal's relaxation began in space group P4_122 with 28 atoms in the primitive cell, and didn't keep that symmetry.", "The lowest calculated mixture of competing phases rests on the fitted energy of Fe, with which that metal's compounds are usually off by 0.1 eV for each of its atoms, and seldom by over 0.3. Alloys and other metal-rich compounds of Fe are left out in r²SCAN+U, and one of them might lower the mixture.", "The magnetic order is undecided, since the lowest states are too close to rank with confidence.", "The gap depends on the order: in r²SCAN+U and on the same k-points, another state, with opposed spins and no net moment, has a gap that is 0.21 eV wider."]}, "run_times": {"this_property": ["r²SCAN+U single point, 12 runs (spin-polarised): from 24 s (28 atoms, 36 k-points) to 98 s (56 atoms, 16 k-points) on 16 vCPUs, summing to 12 min.", "r²SCAN+U single point (28 atoms, 36 k-points, spin-polarised): 48 s on 4 vCPUs (Intel Xeon).", "UppASD, classical Heisenberg Monte Carlo temperature scan with the model's ground state (4 spins and 24 couplings per cell, supercells of some thousands of spins): 31 s on 16 vCPUs (AMD EPYC).", "Together these used 3.5 vCPU-hours."]}}